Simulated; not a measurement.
{"formula": "YPdSb", "space_group": "F-43m", "property": "point defect", "of": {"defect": "Sb vacancy"}, "method": {"name": "DD-RSH-CAM supercell at one k-point, with the atoms held where r²SCAN left them after a search in PBEsol, and corrected for its size", "program": "VASP 6.6.1, with our DFT code for the band gap and the permittivities, our DFT code for the step to the valence-band top, and pydefect 0.10.1 for the correction", "known_error": "This sort of defect wasn't checked systematically, but donors' levels deeper than 0.1 eV were 0.4 eV from measured ones on average, and anion vacancies' 0.2 eV. Any check of this hybrid's levels against measurement, here or in the notes, used r²SCAN's step from the supercell's highest filled level to the valence-band top. None was repeated with the hybrid's own step, which is used here. That step is calculated in our DFT code, and is taken to be the same in VASP."}, "notes": ["Charges from +3 to −1 were calculated, in a supercell of 48 atoms whose images lie 11.4 Å apart. There, at one mean-value k-point, away from Γ, VASP relaxed twelve defect structures with PBEsol, and then, with r²SCAN, the best at each charge that the defect held. A relaxation stops, often at its first step in the second functional, once it is predicted to gain under 4 meV more in the first or 8 meV in the second, and that gain is counted. One that runs out of steps may have up to 50 meV left. The size correction (after Kumagai and Oba) uses a static permittivity of 18.0.", "This method has missed carriers that trap themselves on low-spin Co in its oxides, so it may miss one on Pd here, and a level near a band edge may in truth be deeper."], "caution": "Some of these results are doubtful; see the notes after them.", "values": {"host_band_gap_eV": 0.28, "stable_charges": [1, 0], "transition_levels": [{"charges": "+1/0", "above_valence_band_eV": null, "below_conduction_band_eV": null}]}, "structure": {"cell": {"a": 6.575}, "sites": [["Y", "4a", 0, 0, 0], ["Pd", "4c", 0.25, 0.25, 0.25], ["Sb", "4b", 0.5, 0.5, 0.5]], "relaxed_in": "r²SCAN", "starting_structure": "a calculated one from the Materials Project"}, "ground_state": {"method": "r²SCAN", "program": "our DFT code", "energy_above_hull_meV_per_atom": 0, "magnetic_order": "none"}, "notes_on_the_results": {"notes": ["VASP then ran DD-RSH-CAM on two of the defect's structures and on the perfect cell, with the atoms held. Those are the states that were stable in r²SCAN or might become so, and the hybrid hasn't tested any other charge. The valence-band top is the perfect cell's highest level, moved by DD-RSH-CAM's own step from its k-point to the true top, and the gap of 0.3 eV is DD-RSH-CAM's by our DFT code. These values leave out spin–orbit coupling, which narrows the ground state's gap by 0.08 eV. The step from the perfect cell's highest filled level to the valence-band top is 0.68 eV, by two DD-RSH-CAM runs in our DFT code on r²SCAN's structures: the perfect supercell at its one k-point, and the crystal's own cell on a k-mesh. Having only one k-point shifts that level, usually downwards through the exact exchange, and counting the step from it cancels that error. DD-RSH-CAM's share of exact exchange falls from 100% at short range to 6% at long range, which is the inverse of the crystal's electronic permittivity, and is half way between at 0.4 Å. Where a band edge is made of d levels whose shell isn't full, DD-RSH-CAM's gap can be far too wide: by 1 to 3 eV in the monoxides from MnO to NiO (Liu et al., 2020, J. Phys.: Condens. Matter 32, 015502). In our tests it is 0.7 eV too wide in TiO₂, whose shell is empty, and in LiCoO₂, whose cobalt has no moment, it is 6.5 eV where HSE06 gives 4.2.", "A carrier is widely spread in the hybrid. In so small a cell its exchange with itself and the size correction then make its level too deep, so that isn't settled.", "As the Fermi level rises through the gap, the defect's charge goes from +1 to 0. (+1/0) isn't settled, and came out 0.15 eV above the valence-band top and 0.13 eV below the conduction-band bottom. No negative state was found to be stable in the gap.", "Counting from the valence-band top, the study from r²SCAN's energies, in HSE06's gap of 0.4 eV, has (+1/0) at 0.21 eV. That puts (+1/0) 0.22 eV below HSE06's conduction-band bottom.", "At a charge of +1, its 4 nearest Pd (at first 2.85 Å away) move about 0.15 Å outwards, and its 6 nearest Y (at first 3.29 Å away) move by under 0.05 Å on average. At a charge of 0, with one unpaired electron and 40% of the atoms' spin on four Y and one Pd, its 4 nearest Pd (at first 2.85 Å away) move about 0.15 Å outwards, and its 6 nearest Y (at first 3.29 Å away) move about 0.05 Å inwards.", "At a charge of 0 a carrier has a wide orbital, which in so small a cell gains up to 0.12 eV too much by exchange with itself, so it may be bound that much less.", "The remaining notes are on the crystal's structure and ground state.", "Without spin–orbit coupling, a narrow gap in r²SCAN of a compound of Sb, Te, Hg or Tl can be too wide as well as too narrow."]}, "run_times": {"this_property": ["Our DFT code, r²SCAN DFPT permittivity and Born charges with their ground state (3 atoms, 7×7×7 k-mesh, further k-points of its own for the field's response): 23 s on 4 vCPUs (Intel Xeon 6975P-C).", "Our DFT code, RPA@r²SCAN dielectric matrix at one q-point with its ground state (3 atoms, 2×2×2 k-mesh, 638 empty bands, 150 eV screening cutoff): 6 s on 4 vCPUs (AMD EPYC).", "Our DFT code, DD-RSH-CAM single point (3 atoms, 6×6×6 k-mesh): 10 s on 16 vCPUs (AMD EPYC).", "Our DFT code, DD-RSH-CAM's screened stand-in single point with band energies (3 atoms, 6×6×6 k-mesh, bands at 1 k-point): 12 s on 16 vCPUs (AMD EPYC).", "Our DFT code, r²SCAN single point (3 atoms, 5×5×5 k-mesh): 2 s on 4 vCPUs (AMD EPYC 9R45).", "Our DFT code, HSE06 single point with band energies (3 atoms, 6×6×6 k-mesh, bands at 1 k-point): 12 s on 16 vCPUs (AMD EPYC).", "Our DFT code, r²SCAN single point with band energies (3 atoms, 7×7×7 k-mesh, bands at 4 k-points): 3 s on 4 vCPUs (AMD EPYC).", "Our DFT code, r²SCAN DFPT Γ-point phonons, permittivity and Born charges with their ground state (3 atoms, 7×7×7 k-mesh, further k-points of its own for the field's response): 26 s on 4 vCPUs (AMD EPYC).", "pydefect, finite-size charge corrections, 16 runs: 2 to 3 s each on 4 vCPUs, summing to 33 s.", "Our DFT code, DD-RSH-CAM single point of the perfect supercell for the step to the valence-band top (48 atoms, 1 k-point): 14 s on 16 vCPUs (Intel Xeon).", "Our DFT code, DD-RSH-CAM single point with band edges for the step to the valence-band top (3 atoms, 392 k-points): 8 s on 16 vCPUs (Intel Xeon).", "Its runs, timed or not, include those on the perfect crystal, and the semilocal search for the defect's structures."]}}